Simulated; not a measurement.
{"formula": "Sr2HfO4", "space_group": "P4_2/ncm", "property": "electronic permittivity and Born charges", "method": {"name": "HSE06 perturbation theory, with the ions held, on the structure from r²SCAN", "program": "dft", "known_error": "In our tests of HSE06 on 19 crystals without moments, the electronic permittivity was typically 2% from the measured one, and at worst 35% too low."}, "notes": ["Those differ slightly, which adds to the error of any difference between the runs, and can by itself fail a check.", "The indices and the reflectance, at normal incidence, hold well below the gap and above the vibrations, and the polarisability is by Clausius and Mossotti's relation. A single permittivity is a mean over directions, and the single index and the reflectance follow from the mean electronic permittivity. The principal indices are listed lowest first, and the birefringence is their spread.", "Tensors have x along a and y in the plane of a and b, and a Born tensor is that of the atom at its site's listed position, with a row for each direction of the field. An element's sites are numbered in the structure's order.", "The structure's stability wasn't tested in HSE06.", "The values leave out spin–orbit coupling.", "The remaining notes are on the crystal's structure and ground state.", "The gap in r²SCAN is typically 20 to 30% too narrow, by our tests."], "caution": "Some of these results are doubtful; see the notes after them.", "values": {"electronic_permittivity": 3.58, "refractive_index": 1.89, "principal_refractive_indices": [1.891, 1.893, 1.893], "birefringence": 0.002, "reflectance_below_the_gap": 0.095, "electronic_polarisability_Å3_per_formula_unit": 11.8, "electronic_permittivity_tensor": [[3.58, 0, 0], [0, 3.58, 0], [0, 0, 3.58]], "born_charges_e": [{"site": "Sr", "mean": 2.44, "tensor": [[2.36, 0.07, -0.01], [0.07, 2.36, -0.01], [-0.05, -0.05, 2.6]]}, {"site": "Hf", "mean": 5.24, "tensor": [[5.46, -0.03, 0.04], [-0.03, 5.46, 0.04], [0.28, 0.28, 4.82]]}, {"site": "O1", "mean": -2.62, "tensor": [[-3.13, -1.26, 0], [-1.26, -3.13, 0], [0, 0, -1.6]]}, {"site": "O2", "mean": -2.61, "tensor": [[-3.09, -1.15, 0], [-1.15, -3.09, 0], [0, 0, -1.65]]}, {"site": "O3", "mean": -2.45, "tensor": [[-1.98, 0, -0.07], [0, -1.98, -0.07], [-0.05, -0.05, -3.39]]}]}, "structure": {"origin_choice": 2, "cell": {"a": 5.821, "c": 12.575}, "sites": [["Sr", "8i", 0.0139, 0.0139, 0.1483], ["Hf", "4c", 0, 0, 0.5], ["O", "4a", 0.75, 0.25, 0], ["O", "4e", 0.25, 0.25, 0.4736], ["O", "8i", 0.0444, 0.0444, 0.6636]], "relaxed_in": "r²SCAN", "starting_structure": "a calculated one from the Materials Project"}, "ground_state": {"method": "r²SCAN", "program": "dft", "energy_above_hull_meV_per_atom": 11, "magnetic_order": "none"}, "notes_on_the_results": {"notes": ["The field's k-mesh was a little too coarse. So HSE06's response is corrected by two thirds of the change that r²SCAN shows from that mesh to a converged one, since HSE06's electronic permittivity changed by about that share in our tests. Uncorrected, the mean electronic permittivity is 3.56."]}, "run_times": {"this_property": ["HSE06 single point (28 atoms, 8 k-points): 21 s on 16 vCPUs (AMD EPYC).", "HSE06 DFPT permittivity and Born charges with their ground state (28 atoms, 8 k-points): 7.6 min on 16 vCPUs (AMD EPYC).", "r²SCAN DFPT permittivity and Born charges with their ground state (28 atoms, 8 k-points): 61 s on 16 vCPUs (Intel Xeon).", "r²SCAN DFPT permittivity and Born charges with their ground state (28 atoms, 32 k-points, further k-points of its own for the field's response): 34 s on 16 vCPUs (AMD EPYC).", "Together these used 2.5 vCPU-hours."]}}